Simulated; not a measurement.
{"formula": "LaPO4", "space_group": "P2_1/c", "property": "Seebeck coefficient against doping and temperature", "of": {"carriers": "holes"}, "method": {"name": "Boltzmann equation at a constant relaxation time, on r²SCAN's bands with spin–orbit coupling", "program": "The DFT code and BoltzTraP2 26.3.1"}, "notes": ["BoltzTraP2 interpolated the bands from 76 k-points that symmetry leaves distinct, and misses further points near the edges by about 1 meV.", "Each mass is that of one parabolic band with as many holes and the same conductivity or Seebeck coefficient.", "The values without an axis are for grains of all orientations side by side. In so low a symmetry the axes are the conductivity's principal ones, which are found anew at each doping and temperature.", "While one sign of carrier conducts, the coefficient depends on how the relaxation time changes with energy, and not on its length. The second set of values has scattering in proportion to the density of states, which in doped crystals missed measurements by more, nearly always falling short, and sometimes had the wrong sign.", "Doping only moves the Fermi level in the static crystal's bands, which is crude at 10²¹ per cm³. Phonon drag and polarons are left out, and whether the crystal can be so doped or so heated isn't calculated.", "The remaining notes are on the crystal's structure and ground state.", "The gap in r²SCAN is typically 20 to 30% too narrow, by our tests."], "caution": "Some of these results are doubtful; see the notes after them.", "structure": {"cell": {"a": 6.511, "b": 7.097, "c": 8.299, "beta": 126.42}, "sites": [["La", "4e", 0.1818, 0.16, 0.2826], ["P", "4e", 0.3078, 0.6638, 0.1953], ["O", "4e", 0.1173, 0.6693, 0.6195], ["O", "4e", 0.1958, 0.5078, 0.2506], ["O", "4e", 0.3293, 0.6075, 0.0264], ["O", "4e", 0.4186, 0.215, 0.1291]], "relaxed_in": "r²SCAN", "starting_structure": "a measured one from the Crystallography Open Database"}, "values": {"net_doping_per_cm3": [1e+18, 1e+19, 1e+20, 1e+21], "seebeck_coefficient_microvolt_per_K": {"300 K": [657, 460, 269, 119], "600 K": [764, 566, 368, 180], "900 K": [808, 610, 412, 217]}, "seebeck_coefficient_with_scattering_by_density_of_states_microvolt_per_K": {"300 K": [567, 369, 178, 29], "600 K": [682, 484, 288, 108], "900 K": [745, 547, 349, 159]}, "seebeck_coefficient_by_axis_microvolt_per_K": {"best conducting": {"300 K": [648, 450, 258, 98], "600 K": [741, 543, 346, 155], "900 K": [787, 588, 390, 195]}, "second": {"300 K": [666, 469, 281, 142], "600 K": [805, 607, 410, 222], "900 K": [840, 642, 444, 246]}, "third": {"300 K": [679, 481, 292, 150], "600 K": [765, 567, 370, 178], "900 K": [807, 608, 410, 215]}}, "conductivity_over_relaxation_time_1e18_per_ohm_m_s": {"300 K": [0.0074, 0.074, 0.7, 5.0], "600 K": [0.0042, 0.042, 0.41, 3.5], "900 K": [0.0029, 0.029, 0.28, 2.6]}, "conductivity_over_relaxation_time_by_axis_1e18_per_ohm_m_s": {"best conducting": {"300 K": [0.013, 0.13, 1.3, 8.4], "600 K": [0.0066, 0.066, 0.64, 5.1], "900 K": [0.004, 0.04, 0.4, 3.4]}, "second": {"300 K": [0.005, 0.05, 0.48, 4.0], "600 K": [0.0035, 0.035, 0.34, 3.3], "900 K": [0.0028, 0.028, 0.28, 2.7]}, "third": {"300 K": [0.0039, 0.039, 0.37, 2.8], "600 K": [0.0025, 0.025, 0.25, 2.1], "900 K": [0.0017, 0.017, 0.17, 1.5]}}, "fermi_level_below_the_valence_band_top_eV": {"300 K": [-0.13, -0.07, -0.01, 0.07], "600 K": [-0.34, -0.23, -0.11, 0.03], "900 K": [-0.58, -0.4, -0.22, -0.03]}, "conductivity_mass_in_electron_masses": {"300 K": [3.8, 3.8, 4.0, 5.6], "600 K": [6.7, 6.7, 6.8, 8.0], "900 K": [9.9, 9.9, 10, 11]}, "seebeck_mass_in_electron_masses": {"300 K": [3.6, 3.6, 3.7, 4.5], "600 K": [4.1, 4.1, 4.1, 4.0], "900 K": [3.8, 3.8, 3.8, 3.7]}, "highest_power_factor_over_relaxation_time_1e10_W_per_m_K2_s": {"300 K": 7.3, "600 K": 11, "900 K": 12}, "doping_at_that_power_factor_per_cm3": {"300 K": 7e+20, "600 K": 1e+21, "900 K": 1e+21}, "seebeck_coefficient_at_that_power_factor_microvolt_per_K": {"300 K": 142, "600 K": 183, "900 K": 217}, "gap_of_these_bands_eV": 5.34}, "ground_state": {"method": "r²SCAN", "program": "dft", "energy_above_hull_meV_per_atom": 0, "magnetic_order": "none"}, "notes_on_the_results": {"notes": ["The bands have a gap of 5.34 eV, against a gap of 5.37 eV without spin–orbit coupling. r²SCAN puts empty f bands too low and filled ones too high, so these results would be unreliable if the narrow f bands of La lay near a band edge, which this calculation doesn't tell.", "Within 0.3 eV of their top, the valence bands have maxima at the zone-boundary point k = (0.5, 0, 0) (one valley), at the zone-boundary point k = (0.5, 0.5, −0.5) (one valley, 0.12 eV lower) and at the zone-boundary point k = (0, 0.5, 0) (one valley, 0.29 eV lower). Here k is in the reciprocal axes of the conventional cell. Valleys with a barrier of under 15 meV between them count as one.", "The highest power factor is sought among the dopings of 10¹⁷ to 10²¹ per cm³ that give the coefficient the carriers' own sign, and leave the Fermi level within 0.5 eV of the gap. At 900 K it is still rising at one of those limits.", "The remaining notes are on the crystal's structure and ground state.", "Only estimates put some other structures of this formula higher, so one may still be lower. They rest partly on a stored DFT result in the DFT code's r²SCAN, and partly on structures that a learned potential relaxed, and DFT didn't."], "on_the_method": {"known_error": "In our only tests with gaps over 1 eV in r²SCAN, on three oxides and TiCoSb, whose gaps reach 2.2 eV, it fell short of all 14 measured coefficients, typically by a third."}}, "run_times": {"this_property": ["r²SCAN+SOC single point with band energies, 2 runs (24 atoms, 36 k-points): 32 s (bands at 44 k-points) and 33 s (bands at 68 k-points) on 16 vCPUs.", "BoltzTraP2, band interpolation and Boltzmann transport (24 atoms, 38 bands, 76 irreducible k-points): 6 s on 4 vCPUs (AMD EPYC).", "BoltzTraP2, band interpolation and search for valleys (24 atoms, 38 bands, 76 irreducible k-points): 2 s on 4 vCPUs (Intel Xeon).", "Together these used 18 vCPU-minutes."]}}